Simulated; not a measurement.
{"formula": "CaLaGa", "space_group": "P6_3/mmc", "property": "magnetic ground state among collinear orders", "method": {"name": "r²SCAN", "program": "dft", "known_error": "On metals with no moment on V to Ni or in an f shell in our tests, it told rightly whether a magnet has a net moment or is an antiferromagnet in 4 of 7, gave moments to 7 of 18 that have no magnetic order, and made weak magnets' moments several times too large. Its competing phases and elements may have used one too. Put on one zero, their energies agreed within 0.13 meV per atom in nine of ten, but about one magnetic run in fifty ended in another state."}, "caution": "Some of these results are doubtful; see the notes after them.", "values": {"magnetic_order": "none", "kind_of_order_is_decided_in_this_method": true, "net_moment_μB_per_formula_unit": 0.0}, "structure": {"cell": {"a": 5.364, "c": 6.94}, "sites": [["Ca", "2a", 0, 0, 0], ["La", "2c", "1/3", "2/3", 0.25], ["Ga", "2d", "1/3", "2/3", 0.75]], "relaxed_in": "r²SCAN", "starting_structure": "a calculated one from the Alexandria database"}, "ground_state": {"method": "r²SCAN", "program": "dft", "energy_above_hull_meV_per_atom": 0}, "notes_on_the_results": {"notes": ["No lower state came from starting with parallel spins.", "The ground state's bands, in r²SCAN, touch or overlap only slightly, and that functional can close a real gap."]}}